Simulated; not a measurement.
{"formula": "MgCr2O4", "space_group": "Cmcm", "property": "the thermal expansion, the Grüneisen parameter, and the volume and bulk modulus when warm", "method": {"name": "quasi-harmonic phonons, starting from the crystal as relaxed in r²SCAN+U (U = 1 eV on Cr)", "program": "The DFT code; the learned potential PET-OMat", "settings": {"functional": "r2SCAN+U", "axes": false}, "run_in": "r²SCAN+U", "by_quantity": ["bulk modulus: r²SCAN+U, Reuss's bound at 300 K", "Grüneisen parameter: r²SCAN+U, quasi-harmonic to first order, at 300 K", "heat capacity: r²SCAN+U, quasi-harmonic to first order, at constant pressure, with the electrons' part, if any, at 300 K", "linear thermal expansion: r²SCAN+U, quasi-harmonic to first order, at 300 K; a mean over directions", "mean linear thermal expansion: r²SCAN+U, quasi-harmonic to first order; a mean over directions"], "in_general": "Phonons at a few wavevectors are calculated with the crystal pulled and pushed, after relaxing it in the chosen functional. Grüneisen's relation gives the expansion, at the volume of 0 K. Further anharmonicity and magnetic disorder are left out. For 50 simple crystals at 300 K, PBEsol and r²SCAN were typically 5–10% off measurement, and one time in ten a quarter off (Adachi, 2009; Corruccini and Gniewek, 1961; others). The DFT code gives the forces and stresses. Our own scripts take the compliance and the phonons by finite differences, and sum over the modes. Learned potentials, on structures that they relaxed, usually guide the choice of wavevectors and swelling.", "caveats": ["Here the full approximation takes each frequency as a straight line in the strain. In our test on seven cubic crystals, a fifth to a third of its rise over the first-order value came from that simplification.", "This first-order formula was chosen here over the full quasi-harmonic one because it matched measured expansions better, and this crystal may have been among those compared."]}, "values": {"mean_linear_thermal_expansion_at_300_K_by_r²SCAN+U_in_10⁻⁶/K": 8.5, "mean_linear_thermal_expansion_from_300_to_1000_K_by_r²SCAN+U_in_10⁻⁶/K": 10.3, "mean_Grüneisen_parameter_at_300_K_by_r²SCAN+U": 1.56, "thermal_pressure_coefficient_at_300_K_by_r²SCAN+U_in_MPa/K": 4.99, "Reuss_bulk_modulus_at_300_K_by_r²SCAN+U_in_GPa": "191.7 (and 202.2 at 0 K without vibrations)", "heat_capacity_at_constant_pressure_at_300_K_by_r²SCAN+U_in_J/(K·mol_of_atoms)": 18.4, "volume_at_300_K_with_vibrations_by_r²SCAN+U_in_Å³_per_atom": "9.49 (and 9.37 without them)", "mean_linear_thermal_expansion_at_300_K_in_the_full_quasi-harmonic_approximation_by_r²SCAN+U_in_10⁻⁶/K": 9.0, "share_of_the_positive_part_of_the_expansion_at_300_K_that_modes_with_a_negative_Grüneisen_parameter_cancel_by_r²SCAN+U_in_%": 0}, "structure": {"cell": {"a": 2.839, "b": 9.535, "c": 9.691}, "sites": [["Mg", "4c", 0, 0.1121, 0.25], ["Cr", "8f", 0, 0.367, 0.0719], ["O", "4a", 0, 0, 0], ["O", "4c", 0, 0.4617, 0.25], ["O", "8f", 0, 0.2718, 0.6142]], "relaxed_in": "r²SCAN+U (U = 1 eV on Cr)", "starting_structure": "a calculated one from the Materials Project"}, "notes_on_the_results": {"notes": ["Thermal expansion, quasi-harmonic to first order, in the DFT code with r²SCAN+U. The phonons are frozen waves at 5 special wavevectors, in supercells of up to 84 atoms, with the crystal pulled and pushed by up to 0.8%. As a check, a set that samples the zone more coarsely (2 special wavevectors, in supercells of up to 56 atoms) gives a mean coefficient of 8.3 × 10⁻⁶/K and a mean Grüneisen parameter of 1.52. Both sets were chosen from the lattice alone, since none of the learned potentials could guide the choice.", "At 300 K the mean linear coefficient is 8.5 × 10⁻⁶/K. The mean coefficient is 3.1 at 100 K, 6.5 at 200 K, 9.6 at 400 K, 10.1 at 500 K, 10.7 at 700 K, 11.0 at 1000 K and 11.1 at 1300 K, and averages 10.3 from 300 to 1000 K. The modes and the stiffness are kept as at 0 K, so a real crystal's coefficient usually rises further when hot.", "At 300 K the coefficient is the mean Grüneisen parameter, 1.56, times the heat capacity, 3.20 J/(K cm³), over three times the bulk modulus, 195.1 GPa by Reuss's bound, all at the volume that zero-point motion gives at 0 K. The first two multiply to the thermal pressure coefficient, by which the pressure rises at fixed volume: 4.99 MPa/K. The full quasi-harmonic approximation, which lets the crystal soften as it swells, gives 9.0 × 10⁻⁶/K, and in insulators tends to overshoot. Here the full approximation takes each frequency as a straight line in the strain. In our test on seven cubic crystals, a fifth to a third of its rise over the first-order value came from that simplification.", "The lowest third of the modes, at 215 cm⁻¹ on average and with 47% of their kinetic energy on Cr, have a Grüneisen parameter of 1.89, and add 4.3 × 10⁻⁶/K to the mean coefficient. For the middle third (420 cm⁻¹, 58% on O) those are 1.27 and 2.3, and for the highest (568 cm⁻¹, 88% on O) 1.41 and 2.0. In the coarser set of wavevectors the parameters differ from these by up to 0.14, and the frequencies by up to 3%. No mode at these wavevectors has a negative Grüneisen parameter.", "Zero-point motion changes the static crystal's volume by +0.89%, and warming to 300 K by a further +0.42%, which makes 9.49 Å³ per atom. That takes the bulk modulus from the static crystal's 202.2 GPa to 191.7. The heat capacity at 300 K is 18.2 J/(K·mol of atoms) at constant volume, and 18.4 at constant pressure.", "The calculated modes' frequencies follow, in cm⁻¹ at the volume of 0 K, with each one's Grüneisen parameter under an even pressure in brackets. At q = (1/6, 1/2, 0), which stands for 22.2% of the zone: 109 (1.49), 122 (3.13), 136 (0.33), 163 (2.70), 177 (1.73), 180 (1.91), 207 (2.11), 213 (1.36), 224 (1.18), 241 (1.80), 257 (1.77), 261 (1.18), 276 (1.11), 278 (1.04), 287 (1.11), 326 (1.42), 335 (0.78), 366 (1.12), 382 (1.23), 406 (1.08), 441 (1.31), 448 (1.09), 449 (1.27), 457 (1.01), 466 (1.69), 466 (1.50), 479 (1.74), 481 (1.85), 490 (1.57), 497 (1.45), 499 (1.66), 517 (1.36), 524 (1.55), 525 (1.76), 533 (1.24), 557 (1.52), 605 (1.25), 629 (1.13), 637 (1.37), 639 (1.11), 679 (1.06), 679 (1.31). At q = (1/6, 5/6, 0), which stands for 22.2% of the zone: 116 (5.03), 148 (1.70), 171 (1.46), 175 (1.00), 184 (1.44), 187 (1.53), 201 (1.24), 205 (1.32), 227 (1.02), 229 (1.43), 246 (1.58), 248 (0.88), 273 (1.40), 279 (1.26), 293 (0.96), 321 (1.39), 333 (1.33), 361 (1.62), 374 (1.09), 408 (1.09), 442 (1.29), 449 (1.45), 451 (1.08), 457 (1.11), 459 (1.67), 464 (1.42), 475 (1.84), 476 (1.82), 492 (1.58), 495 (1.53), 506 (1.64), 508 (1.43), 512 (1.57), 522 (1.80), 531 (1.15), 554 (1.54), 616 (1.17), 627 (1.19), 648 (1.03), 651 (1.32), 667 (1.31), 670 (1.08). At q = (1/6, 1/6, 0), which stands for 22.2% of the zone: 72 (2.41), 102 (1.93), 115 (3.11), 171 (1.65), 173 (1.09), 185 (3.11), 187 (1.23), 223 (2.67), 224 (1.45), 254 (1.77), 266 (1.55), 267 (0.88), 276 (0.97), 277 (1.66), 279 (1.10), 333 (1.04), 343 (0.98), 370 (0.86), 384 (0.92), 405 (1.17), 439 (1.32), 449 (1.06), 453 (1.06), 456 (1.04), 465 (1.71), 470 (1.68), 482 (2.03), 488 (1.37), 495 (1.41), 496 (1.54), 501 (1.52), 524 (1.46), 528 (1.47), 532 (1.54), 542 (1.35), 556 (1.56), 602 (1.28), 610 (1.21), 629 (1.45), 646 (1.16), 687 (1.28), 689 (0.96). At q = (1/2, 1/6, 0), which stands for 22.2% of the zone: 83 (14), 144 (5.19), 202 (1.69), 215 (0.15), 231 (0.78), 237 (1.55), 249 (1.12), 263 (0.56), 273 (0.93), 288 (0.79), 291 (0.95), 310 (0.50), 320 (0.73), 322 (0.95), 331 (0.39), 336 (0.93), 357 (0.94), 372 (0.86), 399 (1.57), 422 (1.83), 437 (1.20), 443 (1.25), 473 (1.64), 478 (1.39), 485 (1.34), 488 (1.60), 491 (1.61), 493 (1.87), 504 (1.57), 512 (1.31), 516 (1.92), 520 (1.62), 535 (1.55), 539 (1.11), 541 (1.27), 544 (1.67), 564 (1.22), 576 (1.23), 594 (1.57), 594 (1.13), 625 (1.13), 644 (1.35). At q = (1/2, 1/2, 0), which stands for 11.1% of the zone: 85 (13), 143 (5.35), 205 (1.59), 218 (0.19), 225 (2.00), 232 (0.56), 262 (0.51), 265 (0.97), 270 (0.57), 271 (0.90), 299 (1.14), 310 (0.97), 314 (0.73), 324 (0.59), 344 (0.91), 350 (0.66), 354 (0.76), 360 (0.55), 395 (1.75), 416 (1.90), 438 (1.16), 444 (1.21), 469 (1.80), 479 (1.38), 481 (1.41), 492 (1.84), 493 (1.55), 497 (1.80), 501 (1.28), 509 (1.37), 519 (2.11), 528 (1.65), 530 (1.42), 533 (1.06), 540 (1.29), 545 (1.60), 571 (1.03), 575 (1.29), 590 (1.20), 593 (1.60), 626 (1.12), 644 (1.35). Here q is in the reciprocal axes of the conventional cell.", "In DFT the crystal is stable at the wavevectors that were calculated, at the volume that it has at rest. But in the learned potential PET-OMat, which relaxes the structure in place of DFT, the crystal has modes that are very soft or change very steeply with strain. If it has a very soft mode after all, DFT's wavevectors miss what that adds. Left out are defects, melting and other changes of phase, and any anharmonicity beyond the modes' shift with strain. The spins keep their order at 0 K, so what its loss does to the volume, which makes Invar and other magnets shrink, is left out too."]}, "run_times": {"this_calculation": ["The learned potential PET-OMat, relaxation, and quasi-harmonic phonons in supercells (14-atom unit cell): 2.1 min on 4 vCPUs (AMD EPYC).", "r²SCAN+U single point, 202 runs (spin-polarised): from 9 s (28 atoms, 100 k-points) to 4.2 min (84 atoms, 24 k-points) on 16 vCPUs, summing to 4.8 h.", "Together these used 77 vCPU-hours."]}}